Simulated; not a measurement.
{"formula": "Ga2OsO6", "space_group": "P4_2/mnm", "property": "band gap", "method": {"name": "HSE06, without phonons or spin–orbit coupling, but for the values that name the coupling", "program": "dft", "known_error": "In our tests on 13 compounds of Ru, Rh or Os without moments, to which it gave under 2.3 eV, HSE06's gap was always wider than the measured one, by 0.35 eV on average."}, "notes": ["HSE06's band edges were sought on its k-mesh, at points where the ground state's bands lie at or near their edges, and where its own levels pointed to a narrower gap. So a place that symmetry doesn't fix is usually taken from those bands, and is only rough.", "The change that spin–orbit coupling makes to the gap is from HSE06 made self-consistent with it.", "Coordinates of k are in the reciprocal axes of the conventional cell."], "values": {"band_gap_eV": 1.01, "gap_type": "indirect", "valence_top_at": "Γ", "conduction_bottom_at": "near k = (0.41, 0.41, 0)", "least_direct_gap_eV": 1.44, "least_direct_gap_at": "near k = (0.31, 0.31, 0)", "band_gap_with_spin_orbit_eV": 1.19, "least_direct_gap_with_spin_orbit_eV": 1.57}, "structure": {"cell": {"a": 4.47, "c": 9.187}, "sites": [["Ga", "4e", 0, 0, 0.3308], ["Os", "2a", 0, 0, 0], ["O", "4f", 0.2922, 0.2922, 0], ["O", "8j", 0.3052, 0.3052, 0.3364]], "relaxed_in": "r²SCAN", "starting_structure": "a calculated one from the Alexandria database"}, "ground_state": {"method": "r²SCAN", "program": "dft", "energy_above_hull_meV_per_atom": 36, "band_gap_eV": 0.0, "band_gap_with_spin_orbit_eV": 0.0, "magnetic_order": "none"}, "notes_on_the_results": {"notes": ["The structure was relaxed as a metal's, since r²SCAN leaves it no gap.", "The remaining notes are on the crystal's structure and ground state.", "Spin–orbit coupling takes the ground state's density of states at the Fermi level from 0.25 to 0.19 per eV per atom."]}, "run_times": {"this_property": ["HSE06 single point with band energies (18 atoms, 72 k-points, bands at 5 k-points): 50 s on 16 vCPUs (Intel Xeon).", "HSE06+SOC single point with band energies, 2 runs (18 atoms, 72 k-points): 70 s (bands at 3 k-points) and 1.8 min (bands at 1 k-point) on 32 vCPUs.", "Together these used 1.8 vCPU-hours."]}}